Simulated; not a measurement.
{"formula": "V6Ge2B", "space_group": "P-62m", "property": "plasma frequency and Fermi velocity", "method": {"name": "r²SCAN", "program": "The DFT code and BoltzTraP2 26.3.1", "known_error": "In our tests on 28 metals, its plasma frequencies missed the measured ones by 13% in the median and were mostly too high, most of all in the magnets Fe and FeSn, at 1.7 and 2.6 times the measured."}, "notes": ["BoltzTraP2 interpolated the bands from 416 irreducible k-points. The sums over the Fermi surface are at 300 K, without spin–orbit coupling, averaged over magnetic domains. The plasma frequency is Drude's, unscreened. All electrons are taken to have one mean free path λ, which isn't calculated. Correlations that make electrons heavier are left out.", "These are the figures of the magnetic order that is given, and can change much with that order."], "caution": "The crystal's structure or ground state is in some doubt; see the notes after the results.", "values": {"plasma_frequency_eV": 2.3, "rms_fermi_velocity_1e5_m_per_s": 2.18, "resistivity_times_mean_free_path_1e-16_ohm_m2": 21.9, "lowest_plasma_frequency_eV": 1.89, "highest_plasma_frequency_eV": 2.96, "resistivity_times_mean_free_path_along_best_axis_1e-16_ohm_m2": 14.6, "resistivity_times_mean_free_path_along_worst_axis_1e-16_ohm_m2": 29.2}, "structure": {"cell": {"a": 6.589, "c": 3.051}, "sites": [["V", "3f", 0.2395, 0, 0], ["V", "3g", 0.6408, 0, 0.5], ["Ge", "2c", "1/3", "2/3", 0], ["B", "1b", 0, 0, 0.5]], "relaxed_in": "r²SCAN", "starting_structure": "a calculated one from the Open Quantum Materials Database"}, "ground_state": {"method": "r²SCAN", "program": "dft", "energy_above_hull_meV_per_atom": 49, "magnetic_order": "antiferromagnetic", "kind_of_order_is_decided_in_this_method": false}, "notes_on_the_results": {"notes": ["The plasma frequency is 1.89 eV in the ab plane and 2.96 along c, with a root mean square of 2.30. On their own k-mesh, these sums have 0.54 states per eV and atom at the Fermi level.", "The resistivity times λ is 29.2 × 10⁻¹⁶ Ω m² in the ab plane and 14.6 along c, with a harmonic mean of 21.9.", "The remaining notes are on the crystal's structure and ground state.", "The magnetic order is undecided, since the lowest states are too close to rank with confidence. DFT often gives a metal weak moments that the real one lacks, so this one's may not be real."]}, "run_times": {"this_property": ["r²SCAN single point with band energies, 5 runs (18 atoms, 512 k-points, spin-polarised): from 55 s (bands at 72 k-points) to 4.3 min (bands at 320 k-points) on 16 vCPUs, summing to 11 min.", "BoltzTraP2, band interpolation and Boltzmann transport, 3 runs (18 atoms, 24 bands): from 4 s (72 irreducible k-points) to 5 s (416 irreducible k-points) on 4 vCPUs (AMD EPYC), summing to 13 s.", "Together these used 2.8 vCPU-hours."]}}